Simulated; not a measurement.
{"formula": "Na2RaP2", "space_group": "I4/mmm", "property": "electric field gradients and quadrupole couplings", "method": {"name": "r²SCAN+rVV10", "program": "dft", "known_error": "In our tests on 74 crystals, 83 quadrupole couplings of various elements lay typically 10% from the measured ones, and within 25% four times in five, though small ones can be far off."}, "notes": ["The gradients are for atoms at rest. Vzz is the tensor's principal value of largest size. A coupling is the size of eQVzz/h, for the isotope's tabulated quadrupole moment Q (Stone, IAEA, INDC(NDS)-0833, 2021).", "We haven't compared a gradient at Ra with measurement, so the known error doesn't cover it.", "The values leave out spin–orbit coupling.", "The remaining notes are on the crystal's structure and ground state.", "Nearly all the compounds of Ra from which the hull is built are copies of like elements' compounds, so a missing competing phase is likelier than usual."], "caution": "The crystal's structure or ground state is in some doubt; see the notes after the results.", "structure": {"cell": {"a": 4.678, "c": 11.582}, "sites": [["Na", "4d", 0, 0.5, 0.25], ["Ra", "2a", 0, 0, 0], ["P", "4e", 0, 0, 0.4009]], "relaxed_in": "r²SCAN+rVV10", "starting_structure": "a guess, made by putting other elements into another crystal's structure, with its cell estimated from like compounds, by learned potentials and a fit to DFT's volumes"}, "values": {"sites": {"Na": {"Vzz_1e21_V_per_m2": -0.78, "asymmetry": 0.0, "Vzz_axis": "along c", "isotope": "23Na", "quadrupole_coupling_size_MHz": 1.95, "highest_NQR_line_MHz": 0.977}, "Ra": {"Vzz_1e21_V_per_m2": 24.7, "asymmetry": 0.0}, "P": {"Vzz_1e21_V_per_m2": 12.1, "asymmetry": 0.0}}}, "ground_state": {"method": "r²SCAN+rVV10", "program": "dft", "energy_above_hull_meV_per_atom": 18, "magnetic_order": "none"}, "notes_on_the_results": {"notes": ["The remaining notes are on the crystal's structure and ground state.", "At its size, the gap in r²SCAN+rVV10 is typically 20 to 40% too narrow, by our tests, and can be under half the real one."]}, "run_times": {"this_property": ["r²SCAN+rVV10 single point with electric field gradients (5 atoms, 288 k-points): 13 s on 4 vCPUs (Intel Xeon)."]}}